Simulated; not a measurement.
{"series": "On fluorinated monoclinic HfO₂(-111), with 18.3 F per nm², one Hf atom takes one NMe₂ after another", "what_changes": "their number", "about": "These values are gathered from the members' own records, and the series may have further members that aren't given here. A pair of members is compared in the methods that have both. The methods disagree on it if two put it in opposite orders, each by more than any stated margin, and it's otherwise too close to tell if one is within that margin. Signs are counted likewise. A percentage is null where the mean size is within the margin. Agreement between methods doesn't show that they're right.", "quantities": [{"quantity": "the energy to take up the last ligand from its acid, in eV", "methods_and_checks": ["A model of a step in thermal atomic layer etching. Materials and reagents are varied systematically, so this pair needn't be a known or workable etch. Each value is the energy of its equation's right side less the left, so a large positive one is a very unfavourable step. What isn't in square brackets is a gas. Each gas is the one written molecule, though some would condense or form dimers, as those of Al and Ga do strongly. Plane-wave PAW DFT, with no zero-point terms. Learned potentials proposed the structures, r²SCAN+rVV10 converged them, and any other method is a single point on those. RPBE has no dispersion term, so can put a state that dispersion binds, as it does a large adsorbed molecule, far too high. This sort missed our check against the temperatures at which chlorosilanes and TiCl₄ begin to etch fluoride powders, which tests only an order. Over 17 cases, the energy of an atom's whole removal from one flat face in r²SCAN+rVV10 put 28 of 38 like pairs (74%) in the measured order, where the mark was 75% and chance gives 50%. Those cases rest on seven slabs, and no other ligand or sort of surface was tested. With two or more ligands on the atom, one search alone can miss a far lower form. "], "members": [{"member": "1", "note": "[surface] + HNMe₂ → [Hf with 1 NMe₂] + HF. It starts from a rebuilt surface, 1.19 eV below the prepared one in r²SCAN+rVV10, in which the Hf atom has already come out onto the surface, 6.3 Å from its site, and has 6 F as neighbours. An O and an F have also traded sites 8 Å from that atom, which gives 0.2 eV of that gain. With 1 NMe₂, 1 of the surface's own O has changed site. That state's energy includes this, on which the methods can differ much. With 1 NMe₂, the Hf atom has moved 6.5 Å from its place in the rebuilt surface. NMe₂ is dimethylamide. The whole face can rebuild to a lower form. Its own record lists a doubt.", "r²SCAN+rVV10": 0.75, "HSE06-D3(BJ)": 0.87, "rev-vdW-DF2": 1.05, "ωB97M-V": 0.69}, {"member": "2", "note": "[Hf with 1 NMe₂] + HNMe₂ → [Hf with 2 NMe₂] + HF. It starts from a rebuilt surface, 1.19 eV below the prepared one in r²SCAN+rVV10, in which the Hf atom has already come out onto the surface, 6.3 Å from its site, and has 6 F as neighbours. An O and an F have also traded sites 8 Å from that atom, which gives 0.2 eV of that gain. With 1 NMe₂, 1 of the surface's own O has changed site. That state's energy includes this, on which the methods can differ much. With 1 NMe₂, the Hf atom has moved 6.5 Å from its place in the rebuilt surface. With 2 NMe₂, 1 of the surface's own O has changed site. That state's energy includes this, on which the methods can differ much. With 2 NMe₂, the Hf atom has sunk back towards the slab, which undoes part of the rebuilding. NMe₂ is dimethylamide. The whole face can rebuild to a lower form. Its own record lists a doubt.", "r²SCAN+rVV10": 0.91, "HSE06-D3(BJ)": 0.7, "rev-vdW-DF2": 0.82, "ωB97M-V": 0.94}, {"member": "3", "note": "[Hf with 2 NMe₂] + HNMe₂ → [Hf with 3 NMe₂] + HF. It starts from a rebuilt surface, 1.19 eV below the prepared one in r²SCAN+rVV10, in which the Hf atom has already come out onto the surface, 6.3 Å from its site, and has 6 F as neighbours. An O and an F have also traded sites 8 Å from that atom, which gives 0.2 eV of that gain. With 2 NMe₂, 1 of the surface's own O has changed site. That state's energy includes this, on which the methods can differ much. With 2 NMe₂, the Hf atom has sunk back towards the slab, which undoes part of the rebuilding. With 3 NMe₂, 1 of the surface's own O has changed site. That state's energy includes this, on which the methods can differ much. With 3 NMe₂, the Hf atom has moved 6.2 Å from its place in the rebuilt surface. NMe₂ is dimethylamide. The whole face can rebuild to a lower form. Its own record lists a doubt.", "r²SCAN+rVV10": 1.16, "HSE06-D3(BJ)": 1.14, "rev-vdW-DF2": 1.12, "ωB97M-V": 1.04}, {"member": "4", "note": "[Hf with 3 NMe₂] + HNMe₂ → [Hf with 4 NMe₂] + HF. It starts from a rebuilt surface, 1.19 eV below the prepared one in r²SCAN+rVV10, in which the Hf atom has already come out onto the surface, 6.3 Å from its site, and has 6 F as neighbours. An O and an F have also traded sites 8 Å from that atom, which gives 0.2 eV of that gain. With 3 NMe₂, 1 of the surface's own O has changed site. That state's energy includes this, on which the methods can differ much. With 3 NMe₂, the Hf atom has moved 6.2 Å from its place in the rebuilt surface. With 4 NMe₂, 1 of the surface's own O has changed site. That state's energy includes this, on which the methods can differ much. With 4 NMe₂, the Hf atom has moved 6.2 Å from its place in the rebuilt surface. NMe₂ is dimethylamide. The whole face can rebuild to a lower form. Its own record lists a doubt.", "r²SCAN+rVV10": 1.34, "HSE06-D3(BJ)": 1.25, "rev-vdW-DF2": 1.29, "ωB97M-V": 1.26}]}, {"quantity": "the energy for the atom to leave with its ligands, in eV", "methods_and_checks": ["A model of a step in thermal atomic layer etching. Materials and reagents are varied systematically, so this pair needn't be a known or workable etch. Each value is the energy of its equation's right side less the left, so a large positive one is a very unfavourable step. What isn't in square brackets is a gas. Each gas is the one written molecule, though some would condense or form dimers, as those of Al and Ga do strongly. Plane-wave PAW DFT, with no zero-point terms. Learned potentials proposed the structures, r²SCAN+rVV10 converged them, and any other method is a single point on those. RPBE has no dispersion term, so can put a state that dispersion binds, as it does a large adsorbed molecule, far too high. This sort missed our check against the temperatures at which chlorosilanes and TiCl₄ begin to etch fluoride powders, which tests only an order. Over 17 cases, the energy of an atom's whole removal from one flat face in r²SCAN+rVV10 put 28 of 38 like pairs (74%) in the measured order, where the mark was 75% and chance gives 50%. Those cases rest on seven slabs, and no other ligand or sort of surface was tested. With two or more ligands on the atom, one search alone can miss a far lower form. "], "members": [{"member": "1", "note": "[Hf with 1 NMe₂] → [vacancy] + HfF₃(NMe₂). It starts from a rebuilt surface, 1.19 eV below the prepared one in r²SCAN+rVV10, in which the Hf atom has already come out onto the surface, 6.3 Å from its site, and has 6 F as neighbours. An O and an F have also traded sites 8 Å from that atom, which gives 0.2 eV of that gain. With 1 NMe₂, 1 of the surface's own O has changed site. That state's energy includes this, on which the methods can differ much. With 1 NMe₂, the Hf atom has moved 6.5 Å from its place in the rebuilt surface. The whole face can rebuild to a lower form. Its own record lists a doubt.", "r²SCAN+rVV10": 3.13, "HSE06-D3(BJ)": 2.76, "rev-vdW-DF2": 2.19, "ωB97M-V": 3.27}, {"member": "2", "note": "[Hf with 2 NMe₂] → [vacancy] + HfF₂(NMe₂)₂. It starts from a rebuilt surface, 1.19 eV below the prepared one in r²SCAN+rVV10, in which the Hf atom has already come out onto the surface, 6.3 Å from its site, and has 6 F as neighbours. An O and an F have also traded sites 8 Å from that atom, which gives 0.2 eV of that gain. With 2 NMe₂, 1 of the surface's own O has changed site. That state's energy includes this, on which the methods can differ much. With 2 NMe₂, the Hf atom has sunk back towards the slab, which undoes part of the rebuilding. The whole face can rebuild to a lower form. Its own record lists a doubt.", "r²SCAN+rVV10": 3.37, "HSE06-D3(BJ)": 3.16, "rev-vdW-DF2": 2.48, "ωB97M-V": 3.49}, {"member": "3", "note": "[Hf with 3 NMe₂] → [vacancy] + HfF(NMe₂)₃. It starts from a rebuilt surface, 1.19 eV below the prepared one in r²SCAN+rVV10, in which the Hf atom has already come out onto the surface, 6.3 Å from its site, and has 6 F as neighbours. An O and an F have also traded sites 8 Å from that atom, which gives 0.2 eV of that gain. With 3 NMe₂, 1 of the surface's own O has changed site. That state's energy includes this, on which the methods can differ much. With 3 NMe₂, the Hf atom has moved 6.2 Å from its place in the rebuilt surface. The whole face can rebuild to a lower form. Its own record lists a doubt.", "r²SCAN+rVV10": 3.41, "HSE06-D3(BJ)": 3.15, "rev-vdW-DF2": 2.51, "ωB97M-V": 3.63}, {"member": "4", "note": "[Hf with 4 NMe₂] → [vacancy] + Hf(NMe₂)₄. It starts from a rebuilt surface, 1.19 eV below the prepared one in r²SCAN+rVV10, in which the Hf atom has already come out onto the surface, 6.3 Å from its site, and has 6 F as neighbours. An O and an F have also traded sites 8 Å from that atom, which gives 0.2 eV of that gain. With 4 NMe₂, 1 of the surface's own O has changed site. That state's energy includes this, on which the methods can differ much. With 4 NMe₂, the Hf atom has moved 6.2 Å from its place in the rebuilt surface. The whole face can rebuild to a lower form. Its own record lists a doubt.", "r²SCAN+rVV10": 3.39, "HSE06-D3(BJ)": 3.14, "rev-vdW-DF2": 2.47, "RPBE": -1.24, "ωB97M-V": 3.65}]}, {"quantity": "the energy of the whole removal from this site, in eV", "methods_and_checks": ["A model of a step in thermal atomic layer etching. Materials and reagents are varied systematically, so this pair needn't be a known or workable etch. Each value is the energy of its equation's right side less the left, so a large positive one is a very unfavourable step. What isn't in square brackets is a gas. Each gas is the one written molecule, though some would condense or form dimers, as those of Al and Ga do strongly. Plane-wave PAW DFT, with no zero-point terms. Learned potentials proposed the structures, r²SCAN+rVV10 converged them, and any other method is a single point on those. RPBE has no dispersion term, so can put a state that dispersion binds, as it does a large adsorbed molecule, far too high. This sort missed our check against the temperatures at which chlorosilanes and TiCl₄ begin to etch fluoride powders, which tests only an order. Over 17 cases, the energy of an atom's whole removal from one flat face in r²SCAN+rVV10 put 28 of 38 like pairs (74%) in the measured order, where the mark was 75% and chance gives 50%. Those cases rest on seven slabs, and no other ligand or sort of surface was tested. With two or more ligands on the atom, one search alone can miss a far lower form. "], "members": [{"member": "1", "note": "[surface] + HNMe₂ → [vacancy] + HfF₃(NMe₂) + HF. It starts from a rebuilt surface, 1.19 eV below the prepared one in r²SCAN+rVV10, in which the Hf atom has already come out onto the surface, 6.3 Å from its site, and has 6 F as neighbours. An O and an F have also traded sites 8 Å from that atom, which gives 0.2 eV of that gain. The whole face can rebuild to a lower form. Its own record lists a doubt.", "r²SCAN+rVV10": 3.88, "HSE06-D3(BJ)": 3.63, "rev-vdW-DF2": 3.24, "RPBE": 2.2, "ωB97M-V": 3.96}, {"member": "2", "note": "[surface] + 2 HNMe₂ → [vacancy] + HfF₂(NMe₂)₂ + 2 HF. It starts from a rebuilt surface, 1.19 eV below the prepared one in r²SCAN+rVV10, in which the Hf atom has already come out onto the surface, 6.3 Å from its site, and has 6 F as neighbours. An O and an F have also traded sites 8 Å from that atom, which gives 0.2 eV of that gain. The whole face can rebuild to a lower form. Its own record lists a doubt.", "r²SCAN+rVV10": 5.03, "HSE06-D3(BJ)": 4.72, "rev-vdW-DF2": 4.35, "RPBE": 3.46, "ωB97M-V": 5.11}, {"member": "3", "note": "[surface] + 3 HNMe₂ → [vacancy] + HfF(NMe₂)₃ + 3 HF. It starts from a rebuilt surface, 1.19 eV below the prepared one in r²SCAN+rVV10, in which the Hf atom has already come out onto the surface, 6.3 Å from its site, and has 6 F as neighbours. An O and an F have also traded sites 8 Å from that atom, which gives 0.2 eV of that gain. The whole face can rebuild to a lower form. Its own record lists a doubt.", "r²SCAN+rVV10": 6.23, "HSE06-D3(BJ)": 5.86, "rev-vdW-DF2": 5.49, "RPBE": 4.78, "ωB97M-V": 6.3}, {"member": "4", "note": "[surface] + 4 HNMe₂ → [vacancy] + Hf(NMe₂)₄ + 4 HF. It starts from a rebuilt surface, 1.19 eV below the prepared one in r²SCAN+rVV10, in which the Hf atom has already come out onto the surface, 6.3 Å from its site, and has 6 F as neighbours. An O and an F have also traded sites 8 Å from that atom, which gives 0.2 eV of that gain. The whole face can rebuild to a lower form. Its own record lists a doubt.", "r²SCAN+rVV10": 7.55, "HSE06-D3(BJ)": 7.09, "rev-vdW-DF2": 6.75, "RPBE": 6.24, "ωB97M-V": 7.58}], "agreement": {"margin": 0.03, "all methods but RPBE": {"on_each_member's_sign": {"agree": 4, "disagree": 0}, "on_each_pair's_order": {"agree": 6, "disagree": 0}}, "all methods": {"on_each_member's_sign": {"agree": 4, "disagree": 0}, "on_each_pair's_order": {"agree": 6, "disagree": 0}}, "HSE06-D3(BJ) against r²SCAN+rVV10": {"on_each_member's_sign": {"agree": 4, "disagree": 0}, "on_each_pair's_order": {"agree": 6, "disagree": 0}, "mean_difference": -0.348, "mean_absolute_difference_as_percent_of_the_mean_size": 6.1, "mean_absolute_difference_in_changes_between_members_as_percent_of_their_mean_size": 5.7}, "rev-vdW-DF2 against r²SCAN+rVV10": {"on_each_member's_sign": {"agree": 4, "disagree": 0}, "on_each_pair's_order": {"agree": 6, "disagree": 0}, "mean_difference": -0.715, "mean_absolute_difference_as_percent_of_the_mean_size": 12.6, "mean_absolute_difference_in_changes_between_members_as_percent_of_their_mean_size": 4.4}, "ωB97M-V against r²SCAN+rVV10": {"on_each_member's_sign": {"agree": 4, "disagree": 0}, "on_each_pair's_order": {"agree": 6, "disagree": 0}, "mean_difference": 0.065, "mean_absolute_difference_as_percent_of_the_mean_size": 1.1, "mean_absolute_difference_in_changes_between_members_as_percent_of_their_mean_size": 1.3}, "RPBE against r²SCAN+rVV10": {"on_each_member's_sign": {"agree": 4, "disagree": 0}, "on_each_pair's_order": {"agree": 6, "disagree": 0}, "mean_difference": -1.5, "mean_absolute_difference_as_percent_of_the_mean_size": 26.5, "mean_absolute_difference_in_changes_between_members_as_percent_of_their_mean_size": 10.1}}}, {"quantity": "the energy to take up the last ligand from another reagent, in eV", "methods_and_checks": ["A model of a step in thermal atomic layer etching. Materials and reagents are varied systematically, so this pair needn't be a known or workable etch. Each value is the energy of its equation's right side less the left, so a large positive one is a very unfavourable step. What isn't in square brackets is a gas. Each gas is the one written molecule, though some would condense or form dimers, as those of Al and Ga do strongly. Plane-wave PAW DFT, with no zero-point terms. Learned potentials proposed the structures, r²SCAN+rVV10 converged them, and any other method is a single point on those. RPBE has no dispersion term, so can put a state that dispersion binds, as it does a large adsorbed molecule, far too high. This sort missed our check against the temperatures at which chlorosilanes and TiCl₄ begin to etch fluoride powders, which tests only an order. Over 17 cases, the energy of an atom's whole removal from one flat face in r²SCAN+rVV10 put 28 of 38 like pairs (74%) in the measured order, where the mark was 75% and chance gives 50%. Those cases rest on seven slabs, and no other ligand or sort of surface was tested. With two or more ligands on the atom, one search alone can miss a far lower form. "], "members": [{"member": "1", "note": "[surface] + Ga(NMe₂)₃ → [Hf with 1 NMe₂] + GaF(NMe₂)₂. It starts from a rebuilt surface, 1.19 eV below the prepared one in r²SCAN+rVV10, in which the Hf atom has already come out onto the surface, 6.3 Å from its site, and has 6 F as neighbours. An O and an F have also traded sites 8 Å from that atom, which gives 0.2 eV of that gain. With 1 NMe₂, 1 of the surface's own O has changed site. That state's energy includes this, on which the methods can differ much. With 1 NMe₂, the Hf atom has moved 6.5 Å from its place in the rebuilt surface. The whole face can rebuild to a lower form. Its own record lists a doubt.", "r²SCAN+rVV10": 0.01, "HSE06-D3(BJ)": 0.18, "rev-vdW-DF2": 0.36, "ωB97M-V": -0.01}, {"member": "2", "note": "[Hf with 1 NMe₂] + Ga(NMe₂)₃ → [Hf with 2 NMe₂] + GaF(NMe₂)₂. It starts from a rebuilt surface, 1.19 eV below the prepared one in r²SCAN+rVV10, in which the Hf atom has already come out onto the surface, 6.3 Å from its site, and has 6 F as neighbours. An O and an F have also traded sites 8 Å from that atom, which gives 0.2 eV of that gain. With 1 NMe₂, 1 of the surface's own O has changed site. That state's energy includes this, on which the methods can differ much. With 1 NMe₂, the Hf atom has moved 6.5 Å from its place in the rebuilt surface. With 2 NMe₂, 1 of the surface's own O has changed site. That state's energy includes this, on which the methods can differ much. With 2 NMe₂, the Hf atom has sunk back towards the slab, which undoes part of the rebuilding. The whole face can rebuild to a lower form. Its own record lists a doubt.", "r²SCAN+rVV10": 0.18, "HSE06-D3(BJ)": 0.01, "rev-vdW-DF2": 0.13, "ωB97M-V": 0.24}, {"member": "3", "note": "[Hf with 2 NMe₂] + Ga(NMe₂)₃ → [Hf with 3 NMe₂] + GaF(NMe₂)₂. It starts from a rebuilt surface, 1.19 eV below the prepared one in r²SCAN+rVV10, in which the Hf atom has already come out onto the surface, 6.3 Å from its site, and has 6 F as neighbours. An O and an F have also traded sites 8 Å from that atom, which gives 0.2 eV of that gain. With 2 NMe₂, 1 of the surface's own O has changed site. That state's energy includes this, on which the methods can differ much. With 2 NMe₂, the Hf atom has sunk back towards the slab, which undoes part of the rebuilding. With 3 NMe₂, 1 of the surface's own O has changed site. That state's energy includes this, on which the methods can differ much. With 3 NMe₂, the Hf atom has moved 6.2 Å from its place in the rebuilt surface. The whole face can rebuild to a lower form. Its own record lists a doubt.", "r²SCAN+rVV10": 0.42, "HSE06-D3(BJ)": 0.46, "rev-vdW-DF2": 0.42, "ωB97M-V": 0.34}, {"member": "4", "note": "[Hf with 3 NMe₂] + Ga(NMe₂)₃ → [Hf with 4 NMe₂] + GaF(NMe₂)₂. It starts from a rebuilt surface, 1.19 eV below the prepared one in r²SCAN+rVV10, in which the Hf atom has already come out onto the surface, 6.3 Å from its site, and has 6 F as neighbours. An O and an F have also traded sites 8 Å from that atom, which gives 0.2 eV of that gain. With 3 NMe₂, 1 of the surface's own O has changed site. That state's energy includes this, on which the methods can differ much. With 3 NMe₂, the Hf atom has moved 6.2 Å from its place in the rebuilt surface. With 4 NMe₂, 1 of the surface's own O has changed site. That state's energy includes this, on which the methods can differ much. With 4 NMe₂, the Hf atom has moved 6.2 Å from its place in the rebuilt surface. The whole face can rebuild to a lower form. Its own record lists a doubt.", "r²SCAN+rVV10": 0.61, "HSE06-D3(BJ)": 0.57, "rev-vdW-DF2": 0.6, "ωB97M-V": 0.57}]}, {"quantity": "the energy of the whole removal from this site by that reagent, in eV", "methods_and_checks": ["A model of a step in thermal atomic layer etching. Materials and reagents are varied systematically, so this pair needn't be a known or workable etch. Each value is the energy of its equation's right side less the left, so a large positive one is a very unfavourable step. What isn't in square brackets is a gas. Each gas is the one written molecule, though some would condense or form dimers, as those of Al and Ga do strongly. Plane-wave PAW DFT, with no zero-point terms. Learned potentials proposed the structures, r²SCAN+rVV10 converged them, and any other method is a single point on those. RPBE has no dispersion term, so can put a state that dispersion binds, as it does a large adsorbed molecule, far too high. This sort missed our check against the temperatures at which chlorosilanes and TiCl₄ begin to etch fluoride powders, which tests only an order. Over 17 cases, the energy of an atom's whole removal from one flat face in r²SCAN+rVV10 put 28 of 38 like pairs (74%) in the measured order, where the mark was 75% and chance gives 50%. Those cases rest on seven slabs, and no other ligand or sort of surface was tested. With two or more ligands on the atom, one search alone can miss a far lower form. "], "members": [{"member": "1", "note": "[surface] + Ga(NMe₂)₃ → [vacancy] + HfF₃(NMe₂) + GaF(NMe₂)₂. It starts from a rebuilt surface, 1.19 eV below the prepared one in r²SCAN+rVV10, in which the Hf atom has already come out onto the surface, 6.3 Å from its site, and has 6 F as neighbours. An O and an F have also traded sites 8 Å from that atom, which gives 0.2 eV of that gain. The whole face can rebuild to a lower form. Its own record lists a doubt.", "r²SCAN+rVV10": 3.14, "HSE06-D3(BJ)": 2.94, "rev-vdW-DF2": 2.55, "RPBE": 1.29, "ωB97M-V": 3.26}, {"member": "2", "note": "[surface] + 2 Ga(NMe₂)₃ → [vacancy] + HfF₂(NMe₂)₂ + 2 GaF(NMe₂)₂. It starts from a rebuilt surface, 1.19 eV below the prepared one in r²SCAN+rVV10, in which the Hf atom has already come out onto the surface, 6.3 Å from its site, and has 6 F as neighbours. An O and an F have also traded sites 8 Å from that atom, which gives 0.2 eV of that gain. The whole face can rebuild to a lower form. Its own record lists a doubt.", "r²SCAN+rVV10": 3.56, "HSE06-D3(BJ)": 3.36, "rev-vdW-DF2": 2.97, "RPBE": 1.64, "ωB97M-V": 3.72}, {"member": "3", "note": "[surface] + 3 Ga(NMe₂)₃ → [vacancy] + HfF(NMe₂)₃ + 3 GaF(NMe₂)₂. It starts from a rebuilt surface, 1.19 eV below the prepared one in r²SCAN+rVV10, in which the Hf atom has already come out onto the surface, 6.3 Å from its site, and has 6 F as neighbours. An O and an F have also traded sites 8 Å from that atom, which gives 0.2 eV of that gain. The whole face can rebuild to a lower form. Its own record lists a doubt.", "r²SCAN+rVV10": 4.02, "HSE06-D3(BJ)": 3.81, "rev-vdW-DF2": 3.42, "RPBE": 2.05, "ωB97M-V": 4.2}, {"member": "4", "note": "[surface] + 4 Ga(NMe₂)₃ → [vacancy] + Hf(NMe₂)₄ + 4 GaF(NMe₂)₂. It starts from a rebuilt surface, 1.19 eV below the prepared one in r²SCAN+rVV10, in which the Hf atom has already come out onto the surface, 6.3 Å from its site, and has 6 F as neighbours. An O and an F have also traded sites 8 Å from that atom, which gives 0.2 eV of that gain. The whole face can rebuild to a lower form. Its own record lists a doubt.", "r²SCAN+rVV10": 4.61, "HSE06-D3(BJ)": 4.36, "rev-vdW-DF2": 3.98, "RPBE": 2.59, "ωB97M-V": 4.79}], "agreement": {"margin": 0.03, "all methods but RPBE": {"on_each_member's_sign": {"agree": 4, "disagree": 0}, "on_each_pair's_order": {"agree": 6, "disagree": 0}}, "all methods": {"on_each_member's_sign": {"agree": 4, "disagree": 0}, "on_each_pair's_order": {"agree": 6, "disagree": 0}}, "HSE06-D3(BJ) against r²SCAN+rVV10": {"on_each_member's_sign": {"agree": 4, "disagree": 0}, "on_each_pair's_order": {"agree": 6, "disagree": 0}, "mean_difference": -0.215, "mean_absolute_difference_as_percent_of_the_mean_size": 5.6, "mean_absolute_difference_in_changes_between_members_as_percent_of_their_mean_size": 3.3}, "rev-vdW-DF2 against r²SCAN+rVV10": {"on_each_member's_sign": {"agree": 4, "disagree": 0}, "on_each_pair's_order": {"agree": 6, "disagree": 0}, "mean_difference": -0.603, "mean_absolute_difference_as_percent_of_the_mean_size": 15.7, "mean_absolute_difference_in_changes_between_members_as_percent_of_their_mean_size": 2.7}, "ωB97M-V against r²SCAN+rVV10": {"on_each_member's_sign": {"agree": 4, "disagree": 0}, "on_each_pair's_order": {"agree": 6, "disagree": 0}, "mean_difference": 0.16, "mean_absolute_difference_as_percent_of_the_mean_size": 4.2, "mean_absolute_difference_in_changes_between_members_as_percent_of_their_mean_size": 4.1}, "RPBE against r²SCAN+rVV10": {"on_each_member's_sign": {"agree": 4, "disagree": 0}, "on_each_pair's_order": {"agree": 6, "disagree": 0}, "mean_difference": -1.94, "mean_absolute_difference_as_percent_of_the_mean_size": 50.6, "mean_absolute_difference_in_changes_between_members_as_percent_of_their_mean_size": 11.5}}}]}